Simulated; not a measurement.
{"formula": "CuBF4", "space_group": "P2_1/c", "property": "lattice thermal conductivity", "of": {"temperature_K": 300}, "method": {"name": "the phonons' Boltzmann equation with three-phonon, four-phonon and isotope scattering, and wave-like tunnelling between branches, on forces from r²SCAN", "program": "The DFT code, phono3py 4.13 and FourPhonon 1.3, with our own scripts for the force constants", "known_error": "In our tests near 300 K, some in PBEsol, crystals that were too anharmonic for this method or had imaginary modes came out at 0.3 to 4 times the measured value."}, "notes": ["The crystal is taken as perfectly ordered, and any mixing of its elements on one kind of site, as in a solid solution, would usually lower the conductivity, and greatly if their masses differ widely.", "An element's sites are numbered in the order in which the structure lists them.", "Wavevectors q are in the reciprocal axes of the conventional cell.", "The remaining notes are on the crystal's structure and ground state.", "r²SCAN puts Cu's and Ag's filled d levels too high, so such a compound's gap is typically 1 to 2 eV too narrow, and can close."], "caution": "Some of these results are doubtful; see the notes after them.", "structure": {"cell": {"a": 4.737, "b": 9.16, "c": 7.299, "beta": 115.96}, "sites": [["Cu", "4e", 0.0208, 0.0301, 0.1761], ["B", "4e", 0.3198, 0.1755, 0.6499], ["F", "4e", 0.0534, 0.1483, 0.4729], ["F", "4e", 0.3044, 0.0986, 0.8166], ["F", "4e", 0.3365, 0.1727, 0.1971], ["F", "4e", 0.4085, 0.6364, 0.8626]], "relaxed_in": "r²SCAN", "starting_structure": "a calculated one from the Alexandria database"}, "values": {"conductivity_W_per_m_K": null}, "ground_state": {"method": "r²SCAN", "program": "dft", "energy_above_hull_meV_per_atom": 70, "magnetic_order": "none"}, "notes_on_the_results": {"notes": ["The conductivity isn't settled, since the calculation gives its phonons a mean width of 12.6% of their frequencies, which is too wide for the method, whose limit is 8%. That width may be the method's error, since the crystal has stiff bonds, with phonons up to 1221 cm⁻¹, and where such bonds swing, as in a molecular ion, this method can overstate four-phonon scattering. Without four-phonon scattering, whose calculated rates are unsure once they are so high, the mean width would be 5.0%. The fitted force constants give no imaginary phonon.", "The solution itself came to 0.72 W/(m K), as a mean over directions. That and the figures below may be far off, and count as no values. In our tests, crystals that were too anharmonic mostly came out at 0.4 to 0.9 times their measured conductivities, but CuI at 4 times. The force constants were fitted to the forces in 70 randomly displaced supercells, with Born charges found by perturbation theory with r²SCAN.", "By direction, the solution came to 0.71 W/(m K) along a, 0.80 along b and 0.77 along c, and its principal values are 0.53, 0.80 and 0.82. The lowest lies 25° from the normal to b and c.", "The heat capacity is 2.50 MJ/(m³ K). In displacements as large as classical thermal motion's, the cubic forces are 16% of the harmonic ones. The strongest bonds set that figure, which says little of a loosely held atom. Over all the modes, most of which carry little heat, the phonons' widths are on average 12.6% of their frequencies, and would be 5.0% without four-phonon scattering. Four-phonon collisions make 45% of the scattering of those that carry the heat.", "Half of the heat is carried by phonons below 35 cm⁻¹, and nine tenths below 271, in a spectrum that reaches 1221 and whose widest gap runs from 551 to 763. Half is carried by free paths of over 3.2 nm, in modes that hold 1.0% of the heat capacity. Half is carried by phonons that are faster than 1.5 km/s, and half by those that live longer than 1.7 ps. These medians follow whichever modes still carry the heat, so more scattering can raise them.", "By frequency, in steps of 50 cm⁻¹ from zero, the shares of the heat are 69, 11, 5, 2, 1, 5, 0, 2 and 0%, with 5% above 450. By branch, counted from the lowest at each wavevector, the first 6 carry 27, 20, 19, 3, 2 and 2%, and the other 66 together 27%.", "These are the 8 modes with the largest shares of the heat on this mesh of 225 wavevectors, each with its number of equivalent wavevectors, its frequency, speed and lifetime, and their joint share: branch 3 at q = (1/9, 0, 0), ×2, 21 cm⁻¹, 2.4 km/s, 7.2 ps, 3.2%; branch 1 at q = (0, 1/5, 0), ×2, 13 cm⁻¹, 1.8 km/s, 15 ps, 3.0%; branch 3 at q = (0, 1/5, 0), ×2, 22 cm⁻¹, 2.7 km/s, 5.8 ps, 2.7%; branch 2 at q = (1/9, 1/5, 0), ×4, 17 cm⁻¹, 1.6 km/s, 7.8 ps, 2.6%; branch 1 at q = (1/9, 1/5, −1/5), ×4, 20 cm⁻¹, 1.7 km/s, 6.6 ps, 2.6%; branch 3 at q = (0, 0, 1/5), ×2, 35 cm⁻¹, 3.4 km/s, 2.4 ps, 2.4%; branch 3 at q = (1/9, 0, −1/5), ×2, 36 cm⁻¹, 3.4 km/s, 2.1 ps, 2.1%; branch 2 at q = (1/9, 0, 0), ×2, 18 cm⁻¹, 2.0 km/s, 6.8 ps, 2.1%. The modes nearest Γ also stand for the longer waves that the mesh misses, so their shares, and those of the lowest frequencies, depend on the mesh. The four-phonon rates are sampled at random, so the lifetime and share of a mode that is scattered mostly that way can be far off.", "It would be 44% higher without four-phonon scattering, 1% higher with one isotope of each element, and the same by relaxation times. Tunnelling between modes gives 58% of it, or 0.41 W/(m K), which is left out of the shares of the heat above. Our own correction for the longest sound waves, which phono3py's mesh samples poorly, gives 7% of the conductivity. In grains of 100 nm, whose walls scatter every phonon, it is 0.70 W/(m K), or 97% as much. That includes 0.41 W/(m K) of tunnelling, which was calculated again with the walls' scattering added to the modes' widths. Of the heat in those grains, tunnelling aside, half is carried below 36 cm⁻¹ and nine tenths below 277, and the lowest three branches carry 63%. With tunnelling, the conductivity within such a grain is 0.69 W/(m K) along a, 0.78 along b and 0.75 along c. Tunnelling isn't calculated again for the mean values without four-phonon scattering and with one isotope of each element, but is held at 0.41 W/(m K).", "By the fitted force constants, the lowest optical mode at Γ is 41 cm⁻¹, with 53% of its kinetic energy on F (28% on F4 and 13% on F1) and 45% on Cu; and the lowest mode of the waves that double the cell, at q = (0, 1/2, 0), is 29 cm⁻¹, with 53% of its kinetic energy on F (16% on F1 and 16% on F4) and 40% on Cu. Under 40 cm⁻¹ the fit can be off by tens of cm⁻¹, and can hide a weak instability. A mode can be low because its atoms are heavy, so these shares needn't show which atom is held most loosely.", "At 300 K its phonons are strongly damped. Heat then also shifts their frequencies, which is left out, and can change the value by a third or more. The widths and the four-phonon share may be too high, and the conductivity too low, since the crystal has stiff bonds, with phonons up to 1221 cm⁻¹, and where such bonds swing, as in a molecular ion, this method can overstate four-phonon scattering.", "A separate calculation of its harmonic spectrum, by frozen waves, found no imaginary mode at its own wavevectors."]}, "run_times": {"this_property": ["Drawing of randomly displaced supercells: 5 s on 4 vCPUs (AMD EPYC).", "r²SCAN single point, 74 runs: from 7 s (72 atoms, 2×2×2 k-mesh) to 74 s (120 atoms, 12 k-points) on 16 vCPUs, summing to 23 min.", "r²SCAN DFPT permittivity and Born charges with their ground state (24 atoms, 48 k-points, further k-points of its own for the field's response): 47 s on 16 vCPUs (Intel Xeon).", "phono3py and FourPhonon, phonon Boltzmann transport with three-phonon scattering and randomly sampled four-phonon processes, after a fit of force constants to given forces (24 atoms, 225 three-phonon q-points): 5.2 min on 16 vCPUs (Intel Xeon).", "Together these used 7.9 vCPU-hours."]}}